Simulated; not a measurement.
{"formula": "Sc2GeAs", "space_group": "R-3m", "property": "plasma frequency and Fermi velocity", "method": {"name": "r²SCAN", "program": "The DFT code and BoltzTraP2 26.3.1", "known_error": "In our tests on 28 metals, its plasma frequencies missed the measured ones by 13% in the median and were mostly too high, most of all in the magnets Fe and FeSn, at 1.7 and 2.6 times the measured."}, "notes": ["BoltzTraP2 interpolated the bands from 290 irreducible k-points. The sums over the Fermi surface are at 300 K, without spin–orbit coupling. The plasma frequency is Drude's, unscreened. All electrons are taken to have one mean free path λ, which isn't calculated. Correlations that make electrons heavier are left out."], "values": {"plasma_frequency_eV": 4.37, "rms_fermi_velocity_1e5_m_per_s": 5.96, "resistivity_times_mean_free_path_1e-16_ohm_m2": 16.3, "lowest_plasma_frequency_eV": 2.68, "highest_plasma_frequency_eV": 5.0, "resistivity_times_mean_free_path_along_best_axis_1e-16_ohm_m2": 12.2, "resistivity_times_mean_free_path_along_worst_axis_1e-16_ohm_m2": 50.1}, "structure": {"cell": {"a": 3.771, "c": 20.192}, "sites": [["Sc", "6c", 0, 0, 0.246], ["Ge", "3a", 0, 0, 0], ["As", "3b", 0, 0, 0.5]], "relaxed_in": "r²SCAN", "starting_structure": "a calculated one from the Alexandria database"}, "ground_state": {"method": "r²SCAN", "program": "dft", "energy_above_hull_meV_per_atom": 127, "magnetic_order": "none"}, "notes_on_the_results": {"notes": ["The plasma frequency is 5.00 eV in the ab plane and 2.68 along c, with a root mean square of 4.37. On their own k-mesh, these sums have 0.43 states per eV and atom at the Fermi level.", "The resistivity times λ is 12.2 × 10⁻¹⁶ Ω m² in the ab plane and 50.1 along c, with a harmonic mean of 16.3.", "The remaining notes are on the crystal's structure and ground state.", "Another structure of this formula, one from Alexandria in space group Cmcm, lies 115 meV per atom below the crystal."]}, "run_times": {"this_property": ["r²SCAN single point with band energies, 3 runs (4 atoms, 578 k-points): from 21 s (bands at 320 k-points) to 34 s (bands at 290 k-points) on 4 vCPUs (Intel Xeon), summing to 77 s.", "BoltzTraP2, band interpolation and Boltzmann transport, 2 runs (4 atoms, 4 bands): 7 s (98 irreducible k-points) and 9 s (290 irreducible k-points) on 4 vCPUs (AMD EPYC).", "Together these used 6.2 vCPU-minutes."]}}